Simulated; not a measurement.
{"formula": "Rb3La3HfS8", "space_group": "R-3m", "property": "refractive index and optical absorption", "method": {"name": "r²SCAN+rVV10 by independent particles, moved to HSE06's gap, without excitons, local fields, phonons or spin–orbit coupling", "program": "dft", "known_error": "In our tests on 54 crystals with direct gaps over 1.2 eV, it missed the refractive index measured below the gap by 3% on average, while Abbe numbers were about a quarter too high, and absorption near the edge was often only half the measured."}, "notes": ["r²SCAN+rVV10 misplaces the f levels of La, so the transitions from or to them are unreliable.", "The onsets share the error of HSE06's gap. In our tests on 150 semiconductors to which it gave 1 to 4 eV, HSE06 missed the measured gap by 0.3 eV on average, and was up to about 1 eV too narrow in ionic ones.", "The remaining notes are on the crystal's structure and ground state.", "The gap in r²SCAN+rVV10 is typically 20 to 30% too narrow, by our tests."], "values": {"refractive_index_at_long_wavelengths": 2.16, "electronic_permittivity": 4.67, "refractive_index_at_589_nm": 2.28, "refractive_index_at_589_nm_by_polarisation": {"across c": 2.34, "along c": 2.15}, "birefringence_at_long_wavelengths": 0.151, "birefringence_at_589_nm": 0.194, "abbe_number": 12, "onset_of_direct_absorption_at_1_per_μm_eV": 3.28, "onset_above_band_gap_eV": 0.26, "onset_of_direct_absorption_at_10_per_μm_eV": 3.66, "direct_absorption_at_589_nm_per_μm": 0, "efficiency_of_an_ideal_solar_cell_0.5_μm_thick_by_direct_absorption_percent": 2.7}, "structure": {"cell": {"a": 8.309, "c": 23.145}, "sites": [["Rb", "9d", 0.5, 0, 0.5], ["La", "9e", 0.5, 0, 0], ["Hf", "3a", 0, 0, 0], ["S", "6c", 0, 0, 0.2659], ["S", "18h", 0.1501, 0.8499, 0.062]], "relaxed_in": "r²SCAN+rVV10", "starting_structure": "a calculated one from the Alexandria database"}, "ground_state": {"method": "r²SCAN+rVV10", "program": "dft", "energy_above_hull_meV_per_atom": 34, "magnetic_order": "none"}, "notes_on_the_results": {"notes": ["Every transition is moved up by 0.53 eV, which makes the least direct gap 3.01 eV, as in HSE06. That is also its band gap.", "The transition across r²SCAN+rVV10's least direct gap, at Γ, is weak: its Kane energy 2|p|²/m is 0.20 eV, as a mean over polarisations (0.30 across c and 0.00 along c). That is summed over the 2 transitions within about 0.03 eV of the lowest. The first transition at that point whose mean Kane energy is 1 eV or more lies 0.31 eV higher.", "Some polarisation reaches 1 per μm at 3.23 eV, and at 3.45 eV all of them do, a spread of 0.22 eV. By axis, it is first reached at 3.23 eV across c and 3.45 eV along c.", "Up to 10 eV, the mean ε₂, smoothed by 0.1 eV, has peaks of 5.4 at 4.2 eV and 6.7 at 7.3 eV.", "Sunlight (AM1.5G) offers 1.8 mA/cm² above the band gap of 3.01 eV, of which a film 500 nm thick on a mirror, with no reflection at its front, absorbs 1.1. With only the radiative loss of a perfect absorber with that gap, a film's efficiency would be 2.7%."]}, "run_times": {"this_property": ["HSE06 single point with band energies (15 atoms, 25 k-points, bands at 4 k-points): 25 s on 16 vCPUs (AMD EPYC).", "r²SCAN+rVV10 single point with independent-particle optics (15 atoms, 50 k-points, 189 bands, k·p interpolation between the k-points): 85 s on 4 vCPUs (AMD EPYC).", "r²SCAN+rVV10 single point with independent-particle optics (15 atoms, 50 k-points, 1 k-point for the optics, 70 empty bands): 39 s on 4 vCPUs (AMD EPYC).", "Together these used 15 vCPU-minutes."]}}